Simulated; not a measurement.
{"formula": "PaFe4P12", "space_group": "Im-3", "property": "electric field gradients and quadrupole couplings", "method": {"name": "r²SCAN", "program": "dft", "known_error": "In our tests on 74 crystals, none a known magnet or with a U, 83 quadrupole couplings lay typically 10% from the measured ones, but small ones can be far off, and in four salts with nearly degenerate d orbitals Fe's Mössbauer splittings were mostly 1.6 to 3 times too large."}, "notes": ["The gradients are for atoms at rest. Vzz is the tensor's principal value of largest size.", "Spin–orbit coupling is left out, which can move the gradients at and beside Pa. In our tests it moved some heavy elements' by next to nothing, and Bi's in Bi₂Se₃ by over half.", "The remaining notes are on the crystal's structure and ground state.", "Few compounds of Pa have been made, so a missing competing phase is likelier than usual.", "A partly filled 5f shell has several states in r²SCAN, and a calculation can end in one that is up to 0.1 eV per atom above the lowest, with another gap and another ranking of the magnetic orders.", "The ground state's two gaps alone don't show whether spin–orbit coupling has inverted the bands.", "r²SCAN can choose the wrong magnetic order, or give one to a crystal that really has none."], "caution": "The crystal's structure or ground state is in some doubt; see the notes after the results.", "structure": {"cell": {"a": 7.755}, "sites": [["Pa", "2a", 0, 0, 0], ["Fe", "8c", 0.25, 0.25, 0.25], ["P", "24g", 0, 0.1511, 0.3501]], "relaxed_in": "r²SCAN", "starting_structure": "a calculated one from the Alexandria database"}, "values": {"sites": {"Pa": {"Vzz_1e21_V_per_m2": null}, "Fe": {"Vzz_1e21_V_per_m2": 1.88, "asymmetry": 0.27}, "P": {"Vzz_1e21_V_per_m2": -6.13, "asymmetry": 0.44}}}, "ground_state": {"method": "r²SCAN", "program": "dft", "energy_above_hull_meV_per_atom": 0, "magnetic_order": "ferromagnetic", "kind_of_order_is_decided_in_this_method": false}, "notes_on_the_results": {"notes": ["In 10²¹ V/m², Vzz comes out as +11.9 (asymmetry 0.54) at Pa. That isn't given as a value, since the f shell may be partly filled, and this calculation can't be relied on for which of its orbitals are filled.", "By Löwdin's projections, Fe's d orbitals hold 7.11 electrons, and dxy + dx²−y² − (dxz + dyz)/2 − dz² is 0.00, with z along the axis of Vzz. These counts move charge from anions to cations, so they compare only between sites with like neighbours, and to about 0.03 electron. A positive imbalance makes Vzz more positive, but uneven p orbitals, which aren't counted, often outweigh it.", "The gradients are those of the magnetic state, whose order, uneven filling of the orbitals or slight distortion can give a site a gradient or an asymmetry that the structure's symmetry forbids. Where it makes a site's atoms differ, the largest is given. Vzz runs from +1.79 to +1.88 at Fe and from −6.13 to −5.65 at P.", "The remaining notes are on the crystal's structure and ground state.", "The ground state's moments on protactinium are the spins alone, without the orbital moments that spin–orbit coupling brings. The real moments on protactinium, and their order, may be quite different, or they may vanish.", "A distortion to a lower symmetry shifts atoms by up to 0.01 Å, which is averaged out in the structure that is given.", "In r²SCAN, a gap as narrow as this crystal's is often half the real one, or less."]}, "run_times": {"this_property": ["r²SCAN single point with electric field gradients (34 atoms, 96 k-points, spin-polarised): 82 s on 16 vCPUs (Intel Xeon).", "r²SCAN single point (34 atoms, 96 k-points, spin-polarised): 2.0 min on 16 vCPUs (Intel Xeon).", "Together these used 54 vCPU-minutes."]}}